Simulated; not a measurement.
{"formula": "LaH2", "space_group": "Fm-3m", "property": "relaxed structure and ground state", "method": {"name": "r²SCAN0", "program": "dft", "in_general": "The crystal is relaxed with density functional theory in a plane-wave PAW code, using r²SCAN0, a hybrid of r²SCAN with a quarter of exact exchange, with spin. DFT starts from a learned potential's guess (PET-MAD or PET-OMat) where that lies near the starting structure, and from the starting structure too where the guess goes far. A few collinear magnetic orders are tried wherever a moment survives, and the relaxation keeps the starting symmetry unless such an order lowers it. All this is at 0 K, for perfectly ordered crystals, without zero-point energy, spin–orbit coupling, a Hubbard U or long-range dispersion forces. Here r²SCAN relaxes each crystal first and searches its magnetic orders. r²SCAN0 then relaxes it again on a coarser k-mesh, and its energy is corrected to the usual mesh by the change that r²SCAN shows between the two. In HSE06, where we tested it, that leaves an error of about 2 meV per atom in an insulator, and up to 20 in a metal. Where both functionals give a crystal no moments and a gap of over 0.15 eV, and r²SCAN shows that the coarser mesh displaces its structure, that is corrected in the same way."}, "notes": ["r²SCAN0 began from r²SCAN's result, and ran on a coarser k-mesh. Its energy is corrected to the usual mesh by the change that r²SCAN shows between the two, which in a metal leaves it uncertain by 5 to 20 meV per atom."], "structure": {"cell": {"a": 5.666}, "sites": [["La", "4a", 0, 0, 0], ["H", "8c", 0.25, 0.25, 0.25]], "relaxed_in": "r²SCAN0", "starting_structure": "a measured one from the Crystallography Open Database", "before_relaxation": {"space_group": "Fm-3m", "cell": {"a": 5.658}, "sites": [["La", "4a", 0, 0, 0], ["H", "8c", 0.25, 0.25, 0.25]]}}, "values": {"volume_Å3_per_atom": 15.16, "density_g_per_cm3": 5.15, "formation_energy_eV_per_atom": -0.821, "band_gap_eV": 0.0, "magnetic_order": "none"}, "measured": ["Measured at an unlisted temperature: a = 5.658 Å (Zeitschrift für Physikalische Chemie (Frankfurt Am Main) 114, 45, 1979; COD 1538926). The relaxed volume is 0.4% larger."], "notes_on_the_results": {"notes": ["Relaxed LaH₂: space group Fm-3m, 3 atoms in the primitive cell, 15.16 Å³ per atom, 5.15 g/cm³", "Neighbours: La has 8 H at 2.45 Å and 12 La at 4.01 Å [LaH₈ cube]. H has 4 La at 2.45 Å.", "Formation energy: −0.821 eV per atom, from double hcp La (space group P6_3/mmc) and H₂ molecules.", "Magnetism: no moments. No lower state with moments came from a search in r²SCAN.", "r²SCAN had relaxed the crystal to 15.16 Å³ per atom.", "Band gap (r²SCAN0): none, so it is a metal."]}, "run_times": {"this_calculation": ["r²SCAN single point, 6 runs (3 atoms): from 4 s (9×9×9 k-mesh, light settings) to 6 s (17×17×17 k-mesh) on 4 vCPUs, summing to 29 s.", "r²SCAN relaxation, 2 runs (3 atoms): 3 s (9×9×9 k-mesh, 4 steps) and 10 s (17×17×17 k-mesh, 5 steps) on 4 vCPUs (AMD EPYC).", "r²SCAN0 relaxation (3 atoms, 8×8×8 k-mesh, 2 steps): 15 s on 16 vCPUs (AMD EPYC).", "Together these used 6.8 vCPU-minutes."]}}